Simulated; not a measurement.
{"formula": "HfZrTiNi4As4", "space_group": "Pm", "property": "orbital make-up of the electronic states", "method": {"name": "r²SCAN, with Löwdin's projections of the states", "program": "our DFT code", "known_error": "In our tests on 61 crystals, our DFT code and VASP agreed within 0.05 eV on a centre and 1 point on a share nine times in ten, but another choice of orbitals often changes a share by 10 to 60% of itself, and typically moves a centre by 0.1 eV, or by 0.3 for an early metal's d and 0.7 for a metal's p."}, "notes": ["Our DFT code projects the states on free atoms' orbitals, made orthogonal by Löwdin's method, and our own script averages over energy, so counts and shares are approximate.", "A shell's centre is the mean energy of the middle 80% of its filled states, over all its element's atoms, and its marks are the means around their 10% and 90% points. Its count includes its share of the bonds, so a formally empty shell has one too.", "Energies are from the Fermi level, and states are counted down to −12 eV, or −17 for Hf 5d, Zr 4d, Ti 3d, As 4s and As 4p. A shell may have gaps between its marks, so its centre is a mean and needn't be a level. Weight in a distant band can pull a mark far out, and the centre too.", "Densities of states are of both spins, and are converged to about 5%, except beside narrow peaks and in dips. Those at the Fermi level are averaged over about 0.1 eV, so beside a steep edge they take in its tail.", "The rest of the states lies in shells that aren't named, such as most elements' outer s, or in no orbital, as between the atoms. Most metals' empty p shells aren't projected on, so their neighbours' counts and shares take in part of that weight.", "These states are calculated without spin–orbit coupling, which would split Hf 5d."], "structure": {"cell": {"a": 6.352, "b": 3.773, "c": 7.128, "beta": 90.2}, "sites": [["Hf", "1a", 0, 0, 0], ["Zr", "1b", 0.4627, 0.5, 0.51], ["Ti", "1b", 0.9515, 0.5, 0.3734], ["Ni", "1a", 0.1194, 0, 0.6298], ["Ni", "1a", 0.6282, 0, 0.2459], ["Ni", "1b", 0.3333, 0.5, 0.1338], ["Ni", "1b", 0.864, 0.5, 0.7468], ["As", "1a", 0.2378, 0, 0.3137], ["As", "1a", 0.7508, 0, 0.5757], ["As", "1b", 0.2429, 0.5, 0.8166], ["As", "1b", 0.7061, 0.5, 0.0626]], "relaxed_in": "r²SCAN", "starting_structure": "a calculated one from the Open Quantum Materials Database"}, "values": {"filled_shells": {"Hf 5d": {"electrons_per_atom": 3.2, "centre_eV": -3.4, "lower_mark_eV": null, "upper_mark_eV": -0.9}, "Zr 4d": {"electrons_per_atom": 3.2, "centre_eV": -3.12, "lower_mark_eV": null, "upper_mark_eV": -0.7}, "Ti 3d": {"electrons_per_atom": 3.0, "centre_eV": -2.29, "lower_mark_eV": -6.2, "upper_mark_eV": -0.6}, "Ni 3d": {"electrons_per_atom": 8.9, "centre_eV": -2.33, "lower_mark_eV": -4.2, "upper_mark_eV": -1.1}, "As 4s": {"electrons_per_atom": 1.5, "centre_eV": -12.33, "lower_mark_eV": -13.2, "upper_mark_eV": -8.8}, "As 4p": {"electrons_per_atom": 3.8, "centre_eV": -4.53, "lower_mark_eV": -6.6, "upper_mark_eV": -1.6}}, "states_at_the_fermi_level_per_eV_per_atom": 0.23, "mean_states_per_eV_per_atom_in_ranges_from_the_fermi_level": {"−1.5 to 0 eV": 0.65, "−0.3 to 0 eV": 0.17, "0 to 0.3 eV": 0.57, "0 to 1.5 eV": 0.61}, "shares_at_the_fermi_level_percent": {"Ni 3d": 35, "Ti 3d": 25, "As 4p": 12, "Zr 4d": 12, "Hf 5d": 11, "As 4s": 1, "the rest": 4}, "states_at_the_fermi_level_per_eV_per_atom_of_its_element": {"Hf 5d": 0.27, "Zr 4d": 0.3, "Ti 3d": 0.63, "Ni 3d": 0.22, "As 4s": 0.007, "As 4p": 0.078}}, "ground_state": {"method": "r²SCAN", "program": "our DFT code", "energy_above_hull_meV_per_atom": 23, "magnetic_order": "none"}, "notes_on_the_results": {"notes": ["Part of Hf 5d lies far down, among the s bands, which pull its lower mark down to −9.0 eV, so that isn't given as a value.", "Part of Zr 4d lies far down, among the s bands, which pull its lower mark down to −8.2 eV, so that isn't given as a value.", "Within 1.5 eV of the Fermi level the density of states, per eV and atom and averaged over about 0.1 eV, is highest (1.06) at −0.65 eV. Within 1.5 eV of the Fermi level it is lowest (0.16) at −0.10 eV."]}, "run_times": {"this_property": ["Our DFT code, r²SCAN single point with density of states (11 atoms, 300 k-points, 1,683-point k-mesh for the density of states): 77 s on 16 vCPUs (AMD EPYC)."]}}